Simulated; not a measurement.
{"formula": "Co2IO6", "space_group": "P2/m", "property": "band gap", "method": {"name": "HSE06, without phonons or spin–orbit coupling, but for the values that name the coupling", "program": "dft", "known_error": "In our tests on 44 magnetic insulators of 3d metals, HSE06 missed the measured gap, mostly an edge of absorption, by 0.7 eV on average, and was usually too wide."}, "notes": ["That is with the moments along c, and is only an estimate, since a magnet's band edges may be other states in the two methods.", "Coordinates of k are in the reciprocal axes of the conventional cell.", "The remaining notes are on the crystal's structure and ground state.", "r²SCAN+U can choose the wrong magnetic order, or give one to a crystal that really has none.", "With a U, an order of the d orbitals can distort a crystal far more than it really does."], "values": {"band_gap_eV": 1.79, "gap_type": "indirect, but nearly direct", "valence_top_at": "zone-boundary point k = (0, 0.5, 0)", "conduction_bottom_at": "zone-boundary point k = (0.5, 0, −0.5)", "least_direct_gap_eV": 1.81, "least_direct_gap_at": "zone-boundary point k = (0.5, 0, −0.5)", "band_gap_with_spin_orbit_eV": 1.78, "sizes_of_the_largest_moments_within_atomic_spheres_μB": {"Co": 3.04, "O": 0.11}}, "structure": {"cell": {"a": 4.777, "b": 8.407, "c": 5.133, "beta": 91.02}, "sites": [["Co", "2i", 0, 0.1932, 0], ["Co", "2l", 0.5, 0.3055, 0.5], ["I", "1c", 0, 0, 0.5], ["I", "1e", 0.5, 0.5, 0], ["O", "2m", 0.1941, 0, 0.8144], ["O", "2n", 0.3001, 0.5, 0.3115], ["O", "4o", 0.2262, 0.163, 0.3531], ["O", "4o", 0.2802, 0.3406, 0.8324]], "relaxed_in": "r²SCAN+U (U = 2.3 eV on Co)", "starting_structure": "a calculated one from the Alexandria database"}, "ground_state": {"method": "r²SCAN+U", "program": "dft", "energy_above_hull_meV_per_atom": 25, "band_gap_eV": 0.91, "band_gap_with_spin_orbit_eV": 0.89, "magnetic_order": "antiferromagnetic", "kind_of_order_is_decided_in_this_method": false}, "notes_on_the_results": {"notes": ["The gap with spin–orbit coupling is HSE06's, less the 0.01 eV that the coupling takes from the gap in r²SCAN+U on this structure.", "The remaining notes are on the crystal's structure and ground state.", "The crystal's relaxation began in space group Pnnm with 18 atoms in the primitive cell, and didn't keep that symmetry."]}, "run_times": {"this_property": ["HSE06 single point with band energies (18 atoms, 40 k-points, bands at 8 k-points, spin-polarised): 76 s on 16 vCPUs (Intel Xeon)."]}}